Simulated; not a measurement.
{"pair": "Ru–Re", "atomic_numbers": [44, 75], "series": ["Short-range repulsion between Ru and another atom", "Short-range repulsion between Re and another atom"], "about": "The energy of two neutral atoms as they're pushed together, over that of the separate atoms in the same method. It sets how an ion scatters and slows in plasma etching, sputtering and implantation. Each value is that of the lowest electronic state found with the nuclei at rest. A real collision can be too fast to stay in that state, and can eject electrons, and in a solid the neighbours change the last few eV.", "method": "All-electron calculations in PySCF, spin-unrestricted, with scalar relativity (spin-free X2C), Gaussian nuclei, density fitting and no spin–orbit coupling. The basis is Dyall's uncontracted all-electron triple-zeta one, to which we added even-tempered diffuse functions, and d and f functions in its gaps. It has no counterpoise correction. Of the functionals, r²SCAN is the main one, and only ωB97M-V has a term for dispersion.", "search": "At each distance r²SCAN searched the spins and the numbers of filled σ, π, δ and φ orbitals, in the like double-zeta basis, with real orbitals and the symmetry C2v. It moved one electron at a time, tried the neighbouring distances' configurations and orbitals, and tried opposite spins on the two atoms. The other methods ranked up to twelve of its configurations within 2 eV of its lowest, in that basis. Its own lowest few and each of theirs were then run in the triple-zeta basis, where each method gives its lowest. They all start from r²SCAN's orbitals, so they can miss a state that it puts higher or lacks, as where Hartree–Fock would part the two spins further, or slide into another of the same symmetry. No solution's stability was tested, so one may be a saddle point, and too high. For each free atom, up to eight within 2 eV were run in every method. A d-block atom was also run from every high-spin filling of its s and d orbitals, and of their hybrids. Under about 100 eV, Hartree–Fock then made a like search of its own for the pair, and gives the lower of its two results. MP2 and CCSD(T) weren't run on that search's states.", "correlated_methods": "CCSD(T) is unrestricted MP2 in the triple-zeta basis, plus the difference between CCSD(T) and MP2 in the double-zeta one, without its highest empty orbitals. For the pair it's the lowest over the configurations that are lowest in r²SCAN, ωB97M-V or MP2. A run with an amplitude over 0.6 has broken down, and isn't counted, for the pair or for an atom. CCSD(T) also needs the same Hartree–Fock determinant in both bases. So under 100 eV it isn't given where a jump in the difference between their MP2 correlation energies suggests otherwise, as at about 0.2% of points. MP2 and CCSD(T) correlate the outer 15 of the 119 electrons, and are given only at distances where a gap still lies between those and the rest. In MP2 tests of four heavy pairs that freeze shallow shells, that raised the repulsion by up to 4% at 20 to 110 eV, and by up to 16% at a few eV.", "formulas": "ZBL, Kr–C and Molière aren't calculations of this pair. They're the general screened Coulomb formulas that simulators of sputtering and implantation use, with the last two on Firsov's screening length, as in SDTrimSP's manual (Mutzke et al., report IPP 2019-02).", "numerical_checks": "A sample of 89 pairs was searched again, about twice as widely. Atoms with open d shells are the hardest to search, and there is one such atom in 39 of those pairs, and two in 14. Of the sample's 1845 distances, the second search was over 0.05 eV lower at 5 (at worst by 0.08 eV, for Mg–La at 2.2 Å, or 4% of its energy of 2.11 eV), and the first at 4 (at worst by 0.12 eV, for Br–Zr at 2 Å, or 7.1% of its energy of -1.67 eV). At 24 test geometries of 12 pairs, a much finer grid, exact integrals on the same density, and dropping fewer nearly dependent functions each moved r²SCAN's repulsion by at most 0.004 eV, and at most 0.7%.", "lab_check": "This sort of pair hasn't been checked against measurements, which we have only for pairs of noble gases. Pairs of noble gases missed our check against 26 curves of 14 pairs, which were fitted to the scattering of fast beams between 1954 and 1974, and mostly come from one review (Leonas, Sov. Phys. Usp. 15, 266 (1973)). At the middles of those curves, from 0.4 to 78 eV, r²SCAN's closest approach is off by a mean 5.4% (the mark was 5%, the signed mean is +3.7% and the worst 13%), CCSD(T)'s by 5.4% and the ZBL formula's by 9.7%. In its changes between pairs, of a mean 0.61 Å, r²SCAN is off by 21% (the mark was a third), with the right sign in 219 of the 222 over 0.1 Å.", "doubts": ["All the methods lack spin–orbit coupling, which is strong in Re. In rough tests of six pairs with W, Pt, Pb or Bi (smeared r²SCAN without spin, in the double-zeta basis), it raised the repulsion by 8 to 48% at 2 to 5 eV, and moved it by up to 5% near 35 eV, and by at most 0.6% over 200 eV. So the last few eV are probably too low, and the free atom's spin needn't be the real one's.", "Some of these results are doubtful; see the notes after them."], "free_atoms_in_r²SCAN": {"Ru": {"spin": 4, "highest_filled_level_eV": -4.29}, "Re": {"spin": 5, "highest_filled_level_eV": -4.91}}, "energies_eV": [{"distance_Å": 0.35, "r²SCAN": 10939.3, "LDA": 10914.4, "PBE0": 10934.0, "ωB97M-V": 10939.3, "Hartree–Fock": 10954.2, "MP2": 10947.6, "CCSD(T)": 10948.7, "ZBL": 11933.4, "Kr–C": 10648.9, "Molière": 12242.6}, {"distance_Å": 0.4, "r²SCAN": 7489.2, "LDA": 7468.9, "PBE0": 7484.4, "ωB97M-V": 7488.8, "Hartree–Fock": 7498.5, "MP2": 7494.5, "CCSD(T)": 7495.1, "ZBL": 8190.5, "Kr–C": 7232.4, "Molière": 8698.8}, {"distance_Å": 0.45, "r²SCAN": 5200.9, "LDA": 5184.8, "PBE0": 5197.0, "ωB97M-V": 5200.5, "Hartree–Fock": 5206.6, "ZBL": 5781.7, "Kr–C": 5046.7, "Molière": 6309.4}, {"distance_Å": 0.5, "r²SCAN": 3665.7, "LDA": 3652.9, "PBE0": 3663.0, "ωB97M-V": 3665.7, "Hartree–Fock": 3670.2, "ZBL": 4175.0, "Kr–C": 3601.1, "Molière": 4646.1}, {"distance_Å": 0.6, "r²SCAN": 1963.6, "LDA": 1954.2, "PBE0": 1962.3, "ωB97M-V": 1964.2, "Hartree–Fock": 1967.9, "ZBL": 2294.8, "Kr–C": 1933.3, "Molière": 2601.9}, {"distance_Å": 0.7, "r²SCAN": 1121.4, "LDA": 1114.2, "PBE0": 1120.7, "ωB97M-V": 1122.2, "Hartree–Fock": 1126.6, "ZBL": 1329.7, "Kr–C": 1094.5, "Molière": 1501.8}, {"distance_Å": 0.8, "r²SCAN": 652.4, "LDA": 646.5, "PBE0": 652.0, "ωB97M-V": 653.2, "Hartree–Fock": 657.8, "ZBL": 801.5, "Kr–C": 643.6, "Molière": 885.4}, {"distance_Å": 0.9, "r²SCAN": 382.2, "LDA": 377.6, "PBE0": 382.2, "ωB97M-V": 383.0, "Hartree–Fock": 387.5, "ZBL": 498.6, "Kr–C": 388.8, "Molière": 530.4}, {"distance_Å": 1.0, "r²SCAN": 226.6, "LDA": 222.7, "PBE0": 226.7, "ωB97M-V": 227.3, "Hartree–Fock": 231.6, "ZBL": 318.4, "Kr–C": 239.7, "Molière": 321.7}, {"distance_Å": 1.1, "r²SCAN": 135.2, "LDA": 131.6, "PBE0": 135.3, "ωB97M-V": 135.9, "Hartree–Fock": 140.7, "ZBL": 208.2, "Kr–C": 149.9, "Molière": 197.1}, {"distance_Å": 1.2, "r²SCAN": 79.56, "LDA": 76.19, "PBE0": 79.72, "ωB97M-V": 80.25, "Hartree–Fock": 85.63, "MP2": 80.32, "CCSD(T)": 81.51, "ZBL": 139.0, "Kr–C": 94.87, "Molière": 121.8}, {"distance_Å": 1.3, "r²SCAN": 45.54, "LDA": 42.26, "PBE0": 45.79, "ωB97M-V": 46.28, "Hartree–Fock": 52.08, "MP2": 45.66, "CCSD(T)": 47.17, "ZBL": 94.54, "Kr–C": 60.56, "Molière": 75.78}, {"distance_Å": 1.4, "r²SCAN": 24.75, "LDA": 21.55, "PBE0": 25.13, "ωB97M-V": 25.61, "Hartree–Fock": 31.83, "MP2": 24.25, "CCSD(T)": 26.15, "ZBL": 65.43, "Kr–C": 38.93, "Molière": 47.43}, {"distance_Å": 1.5, "r²SCAN": 12.21, "LDA": 9.066, "PBE0": 12.73, "ωB97M-V": 13.23, "Hartree–Fock": 19.84, "MP2": 11.15, "CCSD(T)": 13.44, "ZBL": 45.99, "Kr–C": 25.18, "Molière": 29.83}, {"distance_Å": 1.6, "r²SCAN": 4.823, "LDA": 1.722, "PBE0": 5.471, "ωB97M-V": 6.009, "Hartree–Fock": 12.95, "MP2": 3.406, "CCSD(T)": 5.932, "ZBL": 32.79, "Kr–C": 16.36, "Molière": 18.85}, {"distance_Å": 1.8, "r²SCAN": -1.586, "LDA": -4.61, "PBE0": -0.718, "ωB97M-V": -0.077, "Hartree–Fock": 6.912, "MP2": -1.941, "CCSD(T)": -0.511, "ZBL": 17.27, "Kr–C": 6.996, "Molière": 7.612}, {"distance_Å": 2.0, "r²SCAN": -2.873, "LDA": -5.801, "PBE0": -1.895, "ωB97M-V": -1.307, "Hartree–Fock": 3.774, "MP2": -0.669, "ZBL": 9.451, "Kr–C": 3.03, "Molière": 3.112}], "closest_approach": {"about": "The turning point of a head-on collision with that energy in the centre-of-mass frame, by interpolating each method's energies.", "values": [{"energy_eV": 1, "distance_Å": {"r²SCAN": 1.685, "LDA": 1.614, "PBE0": 1.708, "ωB97M-V": 1.733, "MP2": 1.649, "CCSD(T)": 1.699, "ZBL": 2.824, "Kr–C": 2.269, "Molière": 2.257}, "formulas'_errors_in_%_of_r²SCAN's_distance": {"ZBL": 67.6, "Kr–C": 34.7, "Molière": 34.0}, "of_the_methods_but_Hartree–Fock": {"spread_in_%_of_r²SCAN's_distance": 7.0, "against_ZBL": "all stop the atoms closer together"}}, {"energy_eV": 3, "distance_Å": {"r²SCAN": 1.636, "LDA": 1.577, "PBE0": 1.651, "ωB97M-V": 1.665, "MP2": 1.608, "CCSD(T)": 1.65, "ZBL": 2.408, "Kr–C": 2.002, "Molière": 2.008}, "formulas'_errors_in_%_of_r²SCAN's_distance": {"ZBL": 47.2, "Kr–C": 22.4, "Molière": 22.7}, "of_the_methods_but_Hartree–Fock": {"spread_in_%_of_r²SCAN's_distance": 5.4, "against_ZBL": "all stop the atoms closer together"}}, {"energy_eV": 10, "distance_Å": {"r²SCAN": 1.525, "LDA": 1.49, "PBE0": 1.531, "ωB97M-V": 1.538, "Hartree–Fock": 1.677, "MP2": 1.512, "CCSD(T)": 1.54, "ZBL": 1.981, "Kr–C": 1.716, "Molière": 1.74}, "formulas'_errors_in_%_of_r²SCAN's_distance": {"ZBL": 29.9, "Kr–C": 12.5, "Molière": 14.1}, "of_the_methods_but_Hartree–Fock": {"spread_in_%_of_r²SCAN's_distance": 3.2, "against_ZBL": "all stop the atoms closer together"}}, {"energy_eV": 30, "distance_Å": {"r²SCAN": 1.37, "LDA": 1.353, "PBE0": 1.371, "ωB97M-V": 1.374, "Hartree–Fock": 1.412, "MP2": 1.368, "CCSD(T)": 1.378, "ZBL": 1.627, "Kr–C": 1.46, "Molière": 1.499}, "formulas'_errors_in_%_of_r²SCAN's_distance": {"ZBL": 18.8, "Kr–C": 6.6, "Molière": 9.4}, "of_the_methods_but_Hartree–Fock": {"spread_in_%_of_r²SCAN's_distance": 1.8, "against_ZBL": "all stop the atoms closer together"}}, {"energy_eV": 100, "distance_Å": {"r²SCAN": 1.157, "LDA": 1.151, "PBE0": 1.158, "ωB97M-V": 1.159, "Hartree–Fock": 1.169, "ZBL": 1.285, "Kr–C": 1.188, "Molière": 1.241}, "formulas'_errors_in_%_of_r²SCAN's_distance": {"ZBL": 11.0, "Kr–C": 2.7, "Molière": 7.3}, "of_the_methods_but_Hartree–Fock": {"spread_in_%_of_r²SCAN's_distance": 0.7, "against_ZBL": "all stop the atoms closer together"}}, {"energy_eV": 300, "distance_Å": {"r²SCAN": 0.946, "LDA": 0.943, "PBE0": 0.946, "ωB97M-V": 0.947, "Hartree–Fock": 0.949, "ZBL": 1.014, "Kr–C": 0.953, "Molière": 1.014}, "formulas'_errors_in_%_of_r²SCAN's_distance": {"ZBL": 7.1, "Kr–C": 0.7, "Molière": 7.2}, "of_the_methods_but_Hartree–Fock": {"spread_in_%_of_r²SCAN's_distance": 0.3, "against_ZBL": "all stop the atoms closer together"}}, {"energy_eV": 1000, "distance_Å": {"r²SCAN": 0.721, "LDA": 0.72, "PBE0": 0.721, "ωB97M-V": 0.721, "Hartree–Fock": 0.722, "ZBL": 0.755, "Kr–C": 0.717, "Molière": 0.777}, "formulas'_errors_in_%_of_r²SCAN's_distance": {"ZBL": 4.8, "Kr–C": -0.6, "Molière": 7.7}, "of_the_methods_but_Hartree–Fock": {"spread_in_%_of_r²SCAN's_distance": 0.2, "against_ZBL": "all stop the atoms closer together"}}, {"energy_eV": 3000, "distance_Å": {"r²SCAN": 0.531, "LDA": 0.53, "PBE0": 0.53, "ωB97M-V": 0.531, "Hartree–Fock": 0.531, "ZBL": 0.554, "Kr–C": 0.528, "Molière": 0.575}, "formulas'_errors_in_%_of_r²SCAN's_distance": {"ZBL": 4.4, "Kr–C": -0.4, "Molière": 8.3}, "of_the_methods_but_Hartree–Fock": {"spread_in_%_of_r²SCAN's_distance": 0.1, "against_ZBL": "all stop the atoms closer together"}}]}, "momentum_transfer_cross_section": {"about": "The classical scattering integral of 1 − cos θ over the impact area, at that energy in the centre-of-mass frame, by our own quadrature. A calculated curve counts only where it's positive, so the pair's attraction is left out. The nuclear stopping is the energy that the moving atom loses to one at rest, integrated over the impact area, and so is that area times half its loss in a head-on collision. It's for the elements' mean masses, and leaves out electronic stopping.", "values": [{"energy_eV": 100, "area_Å²": {"r²SCAN": 4.72, "LDA": 4.66, "PBE0": 4.72, "ωB97M-V": 4.72, "ZBL": 5.96, "Kr–C": 5.02, "Molière": 5.41}, "formulas'_errors_in_%_of_r²SCAN's_area": {"ZBL": 26.3, "Kr–C": 6.3, "Molière": 14.5}, "nuclear_stopping": {"Ru on Re": {"energy_in_the_laboratory_eV": 154, "eV_Å²": {"r²SCAN": 332.0, "ZBL": 419.0}}, "Re on Ru": {"energy_in_the_laboratory_eV": 284, "eV_Å²": {"r²SCAN": 612.0, "ZBL": 773.0}}}}, {"energy_eV": 300, "area_Å²": {"r²SCAN": 3.25, "LDA": 3.23, "PBE0": 3.25, "ωB97M-V": 3.25, "ZBL": 3.77, "Kr–C": 3.31, "Molière": 3.69}, "formulas'_errors_in_%_of_r²SCAN's_area": {"ZBL": 16.2, "Kr–C": 1.9, "Molière": 13.8}, "nuclear_stopping": {"Ru on Re": {"energy_in_the_laboratory_eV": 463, "eV_Å²": {"r²SCAN": 686.0, "ZBL": 797.0}}, "Re on Ru": {"energy_in_the_laboratory_eV": 853, "eV_Å²": {"r²SCAN": 1260.0, "ZBL": 1470.0}}}}, {"energy_eV": 1000, "area_Å²": {"r²SCAN": 1.96, "LDA": 1.95, "PBE0": 1.95, "ωB97M-V": 1.96, "ZBL": 2.16, "Kr–C": 1.94, "Molière": 2.25}, "formulas'_errors_in_%_of_r²SCAN's_area": {"ZBL": 10.4, "Kr–C": -1.0, "Molière": 15.0}, "nuclear_stopping": {"Ru on Re": {"energy_in_the_laboratory_eV": 1543, "eV_Å²": {"r²SCAN": 1380.0, "ZBL": 1520.0}}, "Re on Ru": {"energy_in_the_laboratory_eV": 2842, "eV_Å²": {"r²SCAN": 2530.0, "ZBL": 2800.0}}}}, {"energy_eV": 3000, "area_Å²": {"r²SCAN": 1.11, "LDA": 1.1, "PBE0": 1.1, "ωB97M-V": 1.11, "ZBL": 1.2, "Kr–C": 1.09, "Molière": 1.29}, "formulas'_errors_in_%_of_r²SCAN's_area": {"ZBL": 8.8, "Kr–C": -1.3, "Molière": 17.1}, "nuclear_stopping": {"Ru on Re": {"energy_in_the_laboratory_eV": 4628, "eV_Å²": {"r²SCAN": 2330.0, "ZBL": 2540.0}}, "Re on Ru": {"energy_in_the_laboratory_eV": 8527, "eV_Å²": {"r²SCAN": 4300.0, "ZBL": 4680.0}}}}]}, "electronic_states": {"about": "In r²SCAN. The screening is the energy as a share of the bare nuclei's repulsion. The spin is the excess of electrons with one spin over those with the other, or 2S. Where S² is well over S(S + 1), the determinant mixes several spin states, and its spin needn't be the true ground state's. Other methods' spins are given where their lowest configuration's differs. A dipole is positive if the second atom's end is. The next configuration's energy is over the lowest's, and is given only where one that was run lies within 1 eV. It has to differ in its numbers of σ, π, δ or φ electrons, or of doubly filled orbitals.", "values": [{"distance_Å": 0.35, "screening": 0.0806, "electrons": "41 σ, 48 π, 24 δ, 6 φ", "S²": 1.75, "highest_filled_level_eV": -2.58, "dipole_D": 2.59, "next_configuration_eV": 0.8, "starts_tried": 18}, {"distance_Å": 0.4, "screening": 0.063, "electrons": "42 σ, 49 π, 24 δ, 4 φ", "spin": 3, "S²": 3.76, "highest_filled_level_eV": -3.73, "dipole_D": 0.3, "next_configuration_eV": 0.08, "starts_tried": 23}, {"distance_Å": 0.45, "screening": 0.0493, "electrons": "43 σ, 50 π, 22 δ, 4 φ", "spin": 5, "S²": 8.76, "highest_filled_level_eV": -3.89, "dipole_D": 0.45, "next_configuration_eV": 0.33, "starts_tried": 23}, {"distance_Å": 0.5, "screening": 0.0386, "electrons": "43 σ, 50 π, 22 δ, 4 φ", "spin": 5, "S²": 8.75, "highest_filled_level_eV": -3.73, "dipole_D": 0.02, "next_configuration_eV": 0.91, "starts_tried": 22}, {"distance_Å": 0.6, "screening": 0.0248, "electrons": "43 σ, 50 π, 22 δ, 4 φ", "spin": 5, "S²": 8.75, "highest_filled_level_eV": -2.74, "dipole_D": -2.78, "next_configuration_eV": 0.17, "starts_tried": 22}, {"distance_Å": 0.7, "screening": 0.0165, "electrons": "44 σ, 50 π, 21 δ, 4 φ", "spin": 5, "S²": 8.75, "highest_filled_level_eV": -4.33, "dipole_D": 0.39, "next_configuration_eV": 0.73, "starts_tried": 33}, {"distance_Å": 0.8, "screening": 0.011, "electrons": "44 σ, 50 π, 21 δ, 4 φ", "spin": 3, "S²": 4.21, "highest_filled_level_eV": -3.91, "dipole_D": 0.2, "spin_in_other_methods": {"Hartree–Fock": 5}, "next_configuration_eV": 0.11, "starts_tried": 25}, {"distance_Å": 0.9, "screening": 0.00724, "electrons": "44 σ, 50 π, 21 δ, 4 φ", "spin": 3, "S²": 3.91, "highest_filled_level_eV": -4.04, "dipole_D": 0.07, "spin_in_other_methods": {"Hartree–Fock": 5}, "next_configuration_eV": 0.4, "starts_tried": 27}, {"screening": 0.00477, "electrons": "44 σ, 50 π, 21 δ, 4 φ", "spin": 3, "S²": 3.85, "highest_filled_level_eV": -4.42, "dipole_D": -0.12, "spin_in_other_methods": {"Hartree–Fock": 5}, "next_configuration_eV": 0.28, "starts_tried": 27}, {"distance_Å": 1.1, "screening": 0.00313, "electrons": "45 σ, 48 π, 22 δ, 4 φ", "spin": 3, "S²": 3.76, "highest_filled_level_eV": -3.55, "dipole_D": -0.22, "spin_in_other_methods": {"Hartree–Fock": 5}, "next_configuration_eV": 0.01, "starts_tried": 22}, {"distance_Å": 1.2, "screening": 0.00201, "electrons": "45 σ, 48 π, 22 δ, 4 φ", "spin": 3, "S²": 3.76, "highest_filled_level_eV": -3.82, "dipole_D": -0.35, "spin_in_other_methods": {"Hartree–Fock": 5}, "next_configuration_eV": 0.41, "starts_tried": 46}, {"distance_Å": 1.3, "screening": 0.00125, "electrons": "45 σ, 48 π, 22 δ, 4 φ", "spin": 3, "S²": 3.76, "highest_filled_level_eV": -3.85, "dipole_D": -0.29, "next_configuration_eV": 0.7, "starts_tried": 39}, {"distance_Å": 1.4, "screening": 0.000729, "electrons": "45 σ, 48 π, 22 δ, 4 φ", "spin": 3, "S²": 3.77, "highest_filled_level_eV": -3.87, "dipole_D": -0.04, "next_configuration_eV": 0.79, "starts_tried": 37}, {"distance_Å": 1.5, "screening": 0.000386, "electrons": "45 σ, 48 π, 22 δ, 4 φ", "spin": 3, "S²": 3.77, "highest_filled_level_eV": -3.9, "dipole_D": 0.31, "next_configuration_eV": 0.79, "starts_tried": 36}, {"distance_Å": 1.6, "screening": 0.000162, "electrons": "45 σ, 48 π, 22 δ, 4 φ", "spin": 3, "S²": 3.77, "highest_filled_level_eV": -3.95, "dipole_D": 0.62, "next_configuration_eV": 0.68, "starts_tried": 38}, {"distance_Å": 1.8, "screening": -6.01e-05, "electrons": "45 σ, 48 π, 22 δ, 4 φ", "spin": 3, "S²": 3.78, "highest_filled_level_eV": -4.06, "dipole_D": 0.92, "next_configuration_eV": 0.49, "starts_tried": 37}, {"distance_Å": 2.0, "screening": -0.000121, "electrons": "45 σ, 48 π, 22 δ, 4 φ", "spin": 3, "S²": 3.78, "highest_filled_level_eV": -4.11, "dipole_D": 0.51, "next_configuration_eV": 0.19, "starts_tried": 37}]}, "convergence_with_the_basis": [{"distance_Å": 0.5, "r²SCAN_eV": {"double_zeta": 3695.7, "triple_zeta": 3665.7, "quadruple_zeta": 3657.9}, "triple_over_quadruple_in_%": 0.2}, {"distance_Å": 0.9, "r²SCAN_eV": {"double_zeta": 388.0, "triple_zeta": 382.2, "quadruple_zeta": 379.4}, "triple_over_quadruple_in_%": 0.8}, {"distance_Å": 1.4, "r²SCAN_eV": {"double_zeta": 25.71, "triple_zeta": 24.75, "quadruple_zeta": 24.44}, "triple_over_quadruple_in_%": 1.3}, {"distance_Å": 1.6, "r²SCAN_eV": {"double_zeta": 5.309, "triple_zeta": 4.823, "quadruple_zeta": 4.717}, "triple_over_quadruple_in_%": 2.3}], "against_VASP": {"about": "How close VASP's PAW files can come. These are other runs than those above: r²SCAN without spin and with Fermi smearing of 0.3 eV, for the pair and its atoms, so that both codes treat spin and occupations alike. The values are free energies. VASP had its PBE-made files, a cubic box of 11 Å and the stated cutoff. Its error is against PySCF with all electrons, and includes those of its frozen cores, its overlapping spheres, its cutoff and its box, and that of PySCF's basis. The box's reached 3.5% in tests with Cs, at 3 eV. VASP's error is given as a percentage only where the all-electron repulsion is over 3 eV. A null is a run that didn't converge or finish, as VASP's may not where its spheres overlap far.", "values": [{"distance_Å": 1.1, "all_electrons_eV": 130.4, "VASP_eV": {"Ru and Re at 400 eV": 35.36, "Ru_pv and Re_pv at 400 eV": 144.0, "Ru_sv_GW and Re_sv_GW at 900 eV": 143.4}, "error_in_%": {"Ru and Re at 400 eV": -72.9, "Ru_pv and Re_pv at 400 eV": 10.5, "Ru_sv_GW and Re_sv_GW at 900 eV": 10.0}}, {"distance_Å": 1.2, "all_electrons_eV": 75.06, "VASP_eV": {"Ru and Re at 400 eV": 17.87, "Ru_pv and Re_pv at 400 eV": 87.44, "Ru_sv_GW and Re_sv_GW at 900 eV": 82.41}, "error_in_%": {"Ru and Re at 400 eV": -76.2, "Ru_pv and Re_pv at 400 eV": 16.5, "Ru_sv_GW and Re_sv_GW at 900 eV": 9.8}}, {"distance_Å": 1.3, "all_electrons_eV": 41.15, "VASP_eV": {"Ru and Re at 400 eV": 7.67, "Ru_pv and Re_pv at 400 eV": 50.69, "Ru_sv_GW and Re_sv_GW at 900 eV": 44.72}, "error_in_%": {"Ru and Re at 400 eV": -81.4, "Ru_pv and Re_pv at 400 eV": 23.2, "Ru_sv_GW and Re_sv_GW at 900 eV": 8.7}}, {"distance_Å": 1.4, "all_electrons_eV": 20.38, "VASP_eV": {"Ru and Re at 400 eV": 1.815, "Ru_pv and Re_pv at 400 eV": 26.86, "Ru_sv_GW and Re_sv_GW at 900 eV": 21.93}, "error_in_%": {"Ru and Re at 400 eV": -91.1, "Ru_pv and Re_pv at 400 eV": 31.8, "Ru_sv_GW and Re_sv_GW at 900 eV": 7.6}}, {"distance_Å": 1.5, "all_electrons_eV": 7.833, "VASP_eV": {"Ru and Re at 400 eV": -1.948, "Ru_pv and Re_pv at 400 eV": 11.91, "Ru_sv_GW and Re_sv_GW at 900 eV": 8.467}, "error_in_%": {"Ru and Re at 400 eV": -124.9, "Ru_pv and Re_pv at 400 eV": 52.0, "Ru_sv_GW and Re_sv_GW at 900 eV": 8.1}}, {"distance_Å": 1.6, "all_electrons_eV": 0.422, "VASP_eV": {"Ru and Re at 400 eV": -4.58, "Ru_pv and Re_pv at 400 eV": 2.895, "Ru_sv_GW and Re_sv_GW at 900 eV": 0.703}}, {"distance_Å": 1.8, "all_electrons_eV": -6.014, "VASP_eV": {"Ru and Re at 400 eV": -7.264, "Ru_pv and Re_pv at 400 eV": -5.138, "Ru_sv_GW and Re_sv_GW at 900 eV": -5.935}}, {"distance_Å": 2.0, "all_electrons_eV": -7.306, "VASP_eV": {"Ru and Re at 400 eV": -7.633, "Ru_pv and Re_pv at 400 eV": -7.024, "Ru_sv_GW and Re_sv_GW at 900 eV": -7.279}}, {"distance_Å": 2.2, "all_electrons_eV": null, "VASP_eV": {"Ru and Re at 400 eV": -6.822, "Ru_pv and Re_pv at 400 eV": -6.665, "Ru_sv_GW and Re_sv_GW at 900 eV": -6.734}}, {"distance_Å": 2.4, "all_electrons_eV": -5.633, "VASP_eV": {"Ru and Re at 400 eV": -5.643, "Ru_pv and Re_pv at 400 eV": -5.6, "Ru_sv_GW and Re_sv_GW at 900 eV": -5.618}}]}, "notes_on_the_results": {"doubts": ["CCSD(T) isn't given at 2 Å, where it probably missed its lowest state.", "At 1.8 Å a coupled-cluster amplitude is over 0.25, so one determinant describes the pair poorly, and MP2 and CCSD(T) are less sure there.", "At 1.5, 1.6 Å MP2 is over 1.5 eV and over 10% from CCSD(T), so its second order isn't enough there."]}, "run_times": ["a free atom's levels in PySCF, in r²SCAN and then Hartree–Fock, to choose its frozen core, 2 runs (1 atoms): 19 to 31 s each on 16 vCPUs (AMD EPYC).", "all-electron runs of a free atom in PySCF: a search of its configurations in r²SCAN, and then LDA, PBE0, ωB97M-V, Hartree–Fock, MP2 and CCSD(T), 2 runs (1 atoms): 133 to 161 s each on 16 vCPUs (AMD EPYC).", "all-electron runs of the pair at each distance in PySCF: a search of its configurations in r²SCAN, and then LDA, PBE0, ωB97M-V, Hartree–Fock, MP2 and CCSD(T) (2 atoms): 19,060 s on 32 vCPUs (Intel Xeon).", "a search of the pair's configurations, in all-electron Hartree–Fock in PySCF (2 atoms): 7,988 s on 32 vCPUs (Intel Xeon).", "all-electron runs of a free atom in PySCF, from each high-spin filling of its s and d orbitals: r²SCAN, LDA, PBE0, ωB97M-V, Hartree–Fock, MP2 and CCSD(T), 2 runs (1 atoms): 150 to 337 s each on 16 vCPUs (AMD EPYC, Intel Xeon).", "all-electron r²SCAN single points without spin in PySCF, of the pair and its atoms (2 atoms): 581 s on 16 vCPUs (AMD EPYC)."]}